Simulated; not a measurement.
{"formula": "C5H4MnN2O5", "space_group": "P2_1", "property": "one free layer's structure and bands, and the energy to peel it off the crystal", "method": {"name": "r²SCAN+rVV10, with HSE06 for the gap that is marked so", "program": "dft", "known_error": "Layers with moments or a Hubbard U are all but untested against measurement, and in our tests of r²SCAN+rVV10 on others its exfoliation energies lay within the wide scatter of measurements for three crystals and 35% under the one measurement for a fourth, the gaps of 11 monolayers were on average a fifth narrower than tunnelling spectra give on a substrate (which itself narrows them), and the ionisation energies of three dichalcogenides were within 0.15 eV of the usual values on a substrate, so that with the narrow gaps their affinities came out 0.4 to 0.6 eV too large, while wide-gap BN's ionisation energy was 1.5 eV too small. Those tests were all without HSE06."}, "notes": ["Energies are for each Å² that the layer has in the crystal.", "The layers touch through hydrogen atoms and may be held by hydrogen bonds, which hold none of the crystals in our tests.", "Here k is in the reciprocal vectors of the layer's cell.", "The layer's values leave out spin–orbit coupling.", "The free layer keeps the order of spins that it has within the crystal, and no other was tried.", "The shortest contact between the crystal's layers is O–H.", "The layer was relaxed with about 14 Å of vacuum between its images, keeping its symmetry, and wasn't tested for distortions or unstable vibrations.", "The space group and the ground state are the bulk crystal's, as are the sizes of the errors in the later notes, though their warnings about the method hold for the layer too.", "The remaining notes are on the crystal's structure and ground state.", "Without a U, the gap in r²SCAN+rVV10 of a compound with moments on an open d shell can be several times too narrow.", "r²SCAN+rVV10 can choose the wrong magnetic order, or give one to a crystal that really has none."], "caution": "Some of these results are doubtful; see the notes after them.", "structure": {"free_layer": {"layer_group_in_its_standard_setting": "p2_111", "cell": {"a": 6.151, "b": 7.617, "gamma": 90.0}, "columns": ["element", "x", "y", "height_Å", "moment_within_its_sphere_μB"], "atoms": [["Mn", 0.4827, 0.2283, -1.343, -4.12], ["Mn", 0.9827, 0.7717, 1.343, 4.12], ["C", 0.38, 0.5748, -3.325, 0.0], ["C", 0.273, 0.7578, -1.741, 0.0], ["C", 0.1964, 0.9308, -1.261, -0.01], ["C", 0.3021, 0.5911, -1.224, -0.01], ["C", 0.7966, 0.4773, -0.166, -0.01], ["C", 0.2966, 0.5227, 0.166, 0.01], ["C", 0.8021, 0.4089, 1.224, 0.01], ["C", 0.6964, 0.0692, 1.261, 0.01], ["C", 0.773, 0.2422, 1.741, 0.0], ["C", 0.88, 0.4252, 3.325, 0.0], ["O", 0.7324, 0.0449, -2.426, -0.01], ["O", 0.2411, 0.0587, -2.04, -0.01], ["O", 0.7702, 0.3709, -1.115, -0.01], ["O", 0.8252, 0.6402, -0.299, 0.02], ["O", 0.0904, 0.9466, -0.204, 0.01], ["O", 0.5904, 0.0534, 0.204, -0.01], ["O", 0.3252, 0.3598, 0.299, -0.02], ["O", 0.2702, 0.6291, 1.115, 0.01], ["O", 0.7411, 0.9413, 2.04, 0.01], ["O", 0.2324, 0.9551, 2.426, 0.01], ["N", 0.326, 0.7426, -3.069, 0.0], ["N", 0.3659, 0.4794, -2.229, -0.01], ["N", 0.8659, 0.5206, 2.229, 0.01], ["N", 0.826, 0.2574, 3.069, 0.0], ["H", 0.4285, 0.528, -4.296, 0.0], ["H", 0.3272, 0.847, -3.691, 0.0], ["H", 0.8663, 0.108, -2.242, 0.0], ["H", 0.7356, 0.9501, -1.78, 0.0], ["H", 0.2356, 0.0499, 1.78, 0.0], ["H", 0.3663, 0.892, 2.242, 0.0], ["H", 0.8272, 0.1529, 3.691, 0.0], ["H", 0.9285, 0.472, 4.296, 0.0]], "relaxed_in": "r²SCAN+rVV10"}, "bulk_crystal": {"cell": {"a": 7.035, "b": 7.152, "c": 7.728, "beta": 117.66}, "sites": [["Mn", "2a", 0.2183, -0.002, 0.3438], ["C", "2a", 0.0667, 0.3241, 0.044], ["C", "2a", 0.1184, 0.7422, 0.6193], ["C", "2a", 0.147, 0.8213, 0.9644], ["C", "2a", 0.2211, 0.7885, 0.8292], ["C", "2a", 0.4916, 0.8503, 0.1183], ["O", "2a", 0.0657, 0.1718, 0.4623], ["O", "2a", 0.0778, 0.3928, 0.8994], ["O", "2a", 0.2295, 0.2571, 0.1918], ["O", "2a", 0.231, 0.7757, 0.5328], ["O", "2a", 0.4559, 0.5325, 0.4479], ["N", "2a", 0.3177, 0.8616, 0.1418], ["N", "2a", 0.4394, 0.8099, 0.9316], ["H", "2a", 0.3552, 0.6127, 0.4688], ["H", "2a", 0.3447, 0.3654, 0.7693], ["H", "2a", 0.3747, 0.4299, 0.3621], ["H", "2a", 0.4531, 0.2929, 0.1228]], "relaxed_in": "r²SCAN+rVV10", "starting_structure": "a measured one from the Crystallography Open Database"}}, "values": {"exfoliation_energy_meV_per_Å2": null, "layer_band_gap_eV": null, "layer_spacing_in_the_crystal_Å": 6.23, "shortest_contact_between_layers_Å": 1.66}, "ground_state": {"method": "r²SCAN+rVV10", "program": "dft", "energy_above_hull_meV_per_atom": 126, "magnetic_order": "antiferromagnetic"}, "notes_on_the_results": {"notes": ["The state of the free layer is in doubt, since its cell was still changing at our limit on its steps. So the relaxed layer's figures are unreliable, and none is given as a value. Its structure is given as its runs left it.", "The layer changes its shape when it's freed, with atoms moving by up to 3.2 Å.", "The layer's gap comes out indirect, with its valence top at Γ and its conduction bottom at a point near k = (0.33, −0.11), but by under 0.1 eV, too little for the method to settle.", "In HSE06, by the DFT code, at the same positions and without spin–orbit coupling, the layer's gap is 3.52 eV. The crystal's gap in HSE06 is 3.51 eV.", "Another pattern of opposed spins may be lower in the crystal."]}, "run_times": {"this_property": ["r²SCAN+rVV10 single point, 11 runs (34 atoms, spin-polarised): from 21 s (60 k-points) to 35 s (12 k-points, cell with vacuum) on 16 vCPUs (AMD EPYC), summing to 5.0 min.", "r²SCAN+rVV10 relaxation in a fixed cell, 13 runs (34 atoms, spin-polarised): from 52 s (12 k-points, cell with vacuum, 8 steps) to 3.0 min (12 k-points, cell with vacuum, 27 steps) on 16 vCPUs (AMD EPYC), summing to 18 min.", "r²SCAN+rVV10 single point with band energies, 2 runs (34 atoms, 12 k-points, spin-polarised, cell with vacuum): 90 s (bands at 48 k-points) and 2.6 min (bands at 58 k-points) on 16 vCPUs (AMD EPYC).", "HSE06 single point with band energies (34 atoms, 9 k-points, bands at 2 k-points, spin-polarised, cell with vacuum): 96 s on 32 vCPUs (AMD EPYC).", "HSE06 single point with band energies (34 atoms, 3×3×3 k-mesh, bands at 6 k-points, spin-polarised): 1.9 min on 16 vCPUs (AMD EPYC).", "Together these used 8.6 vCPU-hours."]}}